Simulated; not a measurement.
{"material": "β-Al₀.₂₅In₀.₂₅Ga₁.₅O₃/β-Al₀.₇₅Ga₁.₂₅O₃ on β-Ga₂O₃(010)", "family": "junctions of β-Ga₂O₃'s alloys", "design": {"substrate": "beta-Ga2O3", "face": "010", "first": "beta-Al0.25In0.25Ga1.5O3", "second": "beta-Al0.75Ga1.25O3"}, "junction": "β-Al₀.₂₅In₀.₂₅Ga₁.₅O₃/β-Al₀.₇₅Ga₁.₂₅O₃ on β-Ga₂O₃(010)", "structure": "β-gallia", "substrate": "β-Ga₂O₃", "face": "(010)", "method": {"program": "dft", "version": "0.2.0 for most permittivities and relaxations of superlattices", "settings": "PAW at 520 eV. Each layer is relaxed in r²SCAN as a strained bulk crystal. Its band edges are those of a dielectric-dependent hybrid, which is PBE0 with its share of exact exchange set once to the inverse of the layer's electronic permittivity in r²SCAN. r²SCAN adds the shifts from a finer k-mesh and from spin–orbit coupling. The potentials at the atoms of an r²SCAN superlattice line up the two layers, whose middles are held while the interfaces relax, and the barriers are the mean of its two interfaces'."}, "check_against_measurements": {"summary": "The barrier for electrons was compared with 10 measured junctions of β-(Al,Ga)₂O₃ on β-Ga₂O₃ (Bhuiyan et al., 2020, 2021 and 2023; Wakabayashi et al., 2018), each a valence offset from photoemission plus measured gaps, with up to 52% Al, which was rounded to eighths. Its mean error was 0.07 eV in a value and 0.12 eV in a change between two junctions, but nine of the ten come from one laboratory and are uncertain by 0.15 to 0.2 eV, and four are on (100), which isn't offered here since its calculated value depends by up to 0.2 eV on where the alloy's cell is cut. The barrier for holes, on which the type of alignment rests, failed its check, and the face's effect, alloys with In or more Al, other substrates and the gaps are unchecked.", "properties": {"barrier for electrons": {"bar": "met", "least_change_taken_as_resolved": "0.2 eV"}}, "failed": {"barrier for holes": "an error in a change of 0.133 eV, against a bar of 0.06 and 0.125 for predicting no change"}}, "warnings": "An alloy is one small ordered cell, the interfaces are undoped, and the atoms don't vibrate. Whether a layer could be grown, or would relax its strain, separate or take another structure, is untested.", "definitions": "The barrier for electrons is the second layer's conduction edge less the first's, and that for holes is the first's valence edge less the second's. Of the four methods, the last is the result, and the only one that the check against measurements speaks of. The substrate only sets the lattice in the plane. Strain is positive under tension, against a lattice that in an alloy is interpolated linearly between calculated ones.", "barriers_from_the_first_layer_into_the_second_eV": {"r²SCAN": {"electrons": 0.693, "holes": -0.154}, "HSE06": {"electrons": 0.685, "holes": -0.117}, "dielectric-dependent hybrid": {"electrons": 0.757, "holes": 0.008}, "that hybrid with spin–orbit coupling": {"electrons": 0.757, "holes": 0.008}}, "calculated_alignment": "between straddling and staggered, as one barrier is under 0.1 eV", "layers": [{"material": "β-Al₀.₂₅In₀.₂₅Ga₁.₅O₃", "is_an_ordered_model_of_an_alloy": true, "strains_along_the_cell_vectors_in_the_plane_percent": [-0.5, -1.02], "principal_strains_in_the_plane_percent": [-1.34, -0.37], "strain_along_the_growth_percent": 0.46, "mean_bonds_A": {"In–O": 2.131, "Ga–O": 2.003, "Al–O": 1.948, "Ga–O in tetrahedra": 1.842}, "electronic_permittivity_r2scan": 3.69, "share_of_exact_exchange": 0.271, "orbitals_of_the_edges_r2scan": {"valence": {"O 2p": 0.985, "Ga 3d": 0.011}, "conduction": {"O 2s": 0.306, "O 2p": 0.038, "In 5s": 0.12, "Ga 4s": 0.487, "Ga 4p": 0.011, "Al 3s": 0.038}}, "gap_eV": {"r²SCAN": 2.966, "HSE06": 4.083, "dielectric-dependent hybrid": 5.015, "that hybrid with spin–orbit coupling": 5.016}, "structure_before_relaxing_A": {"symbols": ["O", "O", "O", "O", "O", "O", "O", "O", "O", "O", "O", "O", "In", "Ga", "Ga", "Al", "Ga", "Ga", "Ga", "Ga"], "cell": [[5.809, 0.0, 0.0], [-2.925066, 11.899769, 0.0], [0.0, 0.0, 3.08582]], "positions": [[0.156354, 1.963462, 0.0], [2.764431, 2.05866, 0.0], [0.04208, 5.902285, 0.0], [2.841854, 5.997484, 0.0], [0.119503, 9.841109, 0.0], [2.72758, 9.936307, 0.0], [4.304387, 0.047599, 1.54291], [1.582036, 3.891225, 1.54291], [4.190113, 3.986423, 1.54291], [-1.306179, 7.913346, 1.54291], [1.301898, 8.008545, 1.54291], [-1.420453, 11.85217, 1.54291], [2.990452, 4.045922, 0.0], [-0.106518, 7.853848, 0.0], [1.356015, 1.903963, 1.54291], [1.527919, 9.995806, 1.54291], [4.354899, 1.070979, 0.0], [-1.470965, 10.82879, 0.0], [-0.008432, 4.878905, 1.54291], [2.892366, 7.020864, 1.54291]]}, "structure_after_relaxing_A": {"symbols": ["O", "O", "O", "O", "O", "O", "O", "O", "O", "O", "O", "O", "In", "Ga", "Ga", "Al", "Ga", "Ga", "Ga", "Ga"], "cell": [[5.809, 0.0, 0.0], [-2.925066, 11.899769, 0.0], [0.0, 0.0, 3.084163]], "positions": [[0.108369, 1.820526, 0.0], [2.705071, 1.898684, 0.0], [0.097661, 5.990014, 0.0], [2.887297, 6.192791, 0.0], [0.155158, 9.88106, 0.0], [2.656668, 9.942785, 0.0], [4.295977, -0.058725, 1.542082], [1.487696, 3.821811, 1.542082], [4.365185, 3.966412, 1.542082], [-1.253187, 8.006634, 1.542082], [1.317648, 8.125497, 1.542082], [-1.466552, 11.758752, 1.542082], [2.988538, 4.06399, 0.0], [-0.062183, 7.920304, 0.0], [1.283253, 1.776055, 1.542082], [1.506962, 10.015277, 1.542082], [4.30332, 0.946083, 0.0], [-1.503131, 10.758053, 0.0], [0.044103, 4.976214, 1.542082], [2.921489, 7.195474, 1.542082]]}}, {"material": "β-Al₀.₇₅Ga₁.₂₅O₃", "is_an_ordered_model_of_an_alloy": true, "strains_along_the_cell_vectors_in_the_plane_percent": [1.24, 1.39], "principal_strains_in_the_plane_percent": [1.22, 1.45], "strain_along_the_growth_percent": -1.25, "mean_bonds_A": {"Al–O": 1.943, "Ga–O": 1.996, "Ga–O in tetrahedra": 1.851}, "electronic_permittivity_r2scan": 3.47, "share_of_exact_exchange": 0.288, "orbitals_of_the_edges_r2scan": {"valence": {"O 2p": 0.985, "Ga 4p": 0.005}, "conduction": {"O 2s": 0.302, "O 2p": 0.054, "Al 3s": 0.13, "Ga 4s": 0.495, "Ga 4p": 0.018}}, "gap_eV": {"r²SCAN": 3.505, "HSE06": 4.651, "dielectric-dependent hybrid": 5.781, "that hybrid with spin–orbit coupling": 5.781}, "structure_before_relaxing_A": {"symbols": ["O", "O", "O", "O", "O", "O", "O", "O", "O", "O", "O", "O", "Al", "Al", "Al", "Ga", "Ga", "Ga", "Ga", "Ga"], "cell": [[5.809, 0.0, 0.0], [-2.925066, 11.899769, 0.0], [0.0, 0.0, 2.967325]], "positions": [[0.156354, 1.963462, 0.0], [2.764431, 2.05866, 0.0], [0.04208, 5.902285, 0.0], [2.841854, 5.997484, 0.0], [0.119503, 9.841109, 0.0], [2.72758, 9.936307, 0.0], [4.304387, 0.047599, 1.483662], [1.582036, 3.891225, 1.483662], [4.190113, 3.986423, 1.483662], [-1.306179, 7.913346, 1.483662], [1.301898, 8.008545, 1.483662], [-1.420453, 11.85217, 1.483662], [2.990452, 4.045922, 0.0], [-0.106518, 7.853848, 0.0], [1.356015, 1.903963, 1.483662], [1.527919, 9.995806, 1.483662], [4.354899, 1.070979, 0.0], [-1.470965, 10.82879, 0.0], [-0.008432, 4.878905, 1.483662], [2.892366, 7.020864, 1.483662]]}, "structure_after_relaxing_A": {"symbols": ["O", "O", "O", "O", "O", "O", "O", "O", "O", "O", "O", "O", "Al", "Al", "Al", "Ga", "Ga", "Ga", "Ga", "Ga"], "cell": [[5.809, 0.0, 0.0], [-2.925066, 11.899769, 0.0], [0.0, 0.0, 2.95376]], "positions": [[0.21836, 1.962715, 0.0], [2.754704, 2.111545, -0.0], [0.033759, 5.935364, -0.0], [2.833933, 5.91884, 0.0], [0.085036, 9.783703, 0.0], [2.744145, 9.946777, -0.0], [4.305986, 0.058262, 1.47688], [1.589529, 3.864084, 1.47688], [4.138182, 4.002829, 1.47688], [-1.268801, 7.844284, 1.47688], [1.271935, 7.977441, 1.47688], [-1.406892, 11.941722, 1.47688], [2.953981, 4.054633, -0.0], [-0.094406, 7.811038, 0.0], [1.396392, 1.922382, 1.47688], [1.501408, 10.006443, 1.47688], [4.375224, 1.144055, -0.0], [-1.46109, 10.853336, -0.0], [-0.026263, 4.848927, 1.47688], [2.89422, 7.009311, 1.47688]]}}], "superlattice": {"thicknesses_A": {"β-Al₀.₂₅In₀.₂₅Ga₁.₅O₃": 10.8, "β-Al₀.₇₅Ga₁.₂₅O₃": 10.3}, "atoms_held": [2, 5, 9, 12, 16, 19, 22, 25, 29, 32, 36, 39, 44, 47, 50, 53, 58, 61, 64, 67, 71, 74, 78, 81, 85, 88, 93, 96, 100, 103, 107, 110, 113, 116, 121, 124, 127, 130, 135, 138], "structure_before_relaxing_A": {"symbols": ["O", "O", "O", "O", "O", "O", "O", "O", "O", "O", "O", "O", "O", "O", "O", "O", "O", "O", "O", "O", "O", "O", "O", "O", "O", "O", "O", "O", "O", "O", "O", "O", "O", "O", "O", "O", "O", "O", "O", "O", "O", "O", "In", "In", "In", "In", "Ga", "Ga", "Ga", "Ga", "Ga", "Ga", "Al", "Al", "Al", "Al", "Ga", "Ga", "Ga", "Ga", "Ga", "Ga", "Ga", "Ga", "Ga", "Ga", "Ga", "Ga", "Ga", "Ga", "O", "O", "O", "O", "O", "O", "O", "O", "O", "O", "O", "O", "O", "O", "O", "O", "O", "O", "O", "O", "O", "O", "O", "O", "O", "O", "O", "O", "O", "O", "O", "O", "O", "O", "O", "O", "O", "O", "O", "O", "O", "O", "Al", "Al", "Al", "Al", "Al", "Al", "Al", "Al", "Al", "Al", "Al", "Ga", "Ga", "Ga", "Ga", "Ga", "Ga", "Ga", "Ga", "Ga", "Ga", "Ga", "Ga", "Ga", "Ga", "Ga", "Ga", "Ga"], "cell": [[5.809, 0.0, 0.0], [-2.925066, 11.899769, 0.0], [0.0, 0.0, 21.13273]], "positions": [[0.108369, 1.820526, -0.0], [0.108369, 1.820526, 3.084163], [0.108369, 1.820526, 6.168326], [0.108369, 1.820526, 9.252489], [2.705071, 1.898684, 3.084163], [2.705071, 1.898684, 6.168326], [2.705071, 1.898684, 9.252489], [0.097661, 5.990014, -0.0], [0.097661, 5.990014, 3.084163], [0.097661, 5.990014, 6.168326], [0.097661, 5.990014, 9.252489], [2.887297, 6.192791, 3.084163], [2.887297, 6.192791, 6.168326], [2.887297, 6.192791, 9.252489], [0.155158, 9.88106, -0.0], [0.155158, 9.88106, 3.084163], [0.155158, 9.88106, 6.168326], [0.155158, 9.88106, 9.252489], [2.656668, 9.942785, 3.084163], [2.656668, 9.942785, 6.168326], [2.656668, 9.942785, 9.252489], [1.370911, 11.841044, 1.542082], [1.370911, 11.841044, 4.626245], [1.370911, 11.841044, 7.710408], [1.487696, 3.821811, 1.542082], [1.487696, 3.821811, 4.626245], [1.487696, 3.821811, 7.710408], [1.487696, 3.821811, 10.794571], [4.365185, 3.966412, 1.542082], [4.365185, 3.966412, 4.626245], [4.365185, 3.966412, 7.710408], [-1.253187, 8.006634, 1.542082], [-1.253187, 8.006634, 4.626245], [-1.253187, 8.006634, 7.710408], [-1.253187, 8.006634, 10.794571], [1.317648, 8.125497, 1.542082], [1.317648, 8.125497, 4.626245], [1.317648, 8.125497, 7.710408], [-1.466552, 11.758752, 1.542082], [-1.466552, 11.758752, 4.626245], [-1.466552, 11.758752, 7.710408], [-1.466552, 11.758752, 10.794571], [2.988538, 4.06399, -0.0], [2.988538, 4.06399, 3.084163], [2.988538, 4.06399, 6.168326], [2.988538, 4.06399, 9.252489], [-0.062183, 7.920304, 3.084163], [-0.062183, 7.920304, 6.168326], [-0.062183, 7.920304, 9.252489], [1.283253, 1.776055, 1.542082], [1.283253, 1.776055, 4.626245], [1.283253, 1.776055, 7.710408], [1.506962, 10.015277, 1.542082], [1.506962, 10.015277, 4.626245], [1.506962, 10.015277, 7.710408], [1.506962, 10.015277, 10.794571], [4.30332, 0.946083, -0.0], [4.30332, 0.946083, 3.084163], [4.30332, 0.946083, 6.168326], [4.30332, 0.946083, 9.252489], [-1.503131, 10.758053, 3.084163], [-1.503131, 10.758053, 6.168326], [-1.503131, 10.758053, 9.252489], [0.044103, 4.976214, 1.542082], [0.044103, 4.976214, 4.626245], [0.044103, 4.976214, 7.710408], [2.921489, 7.195474, 1.542082], [2.921489, 7.195474, 4.626245], [2.921489, 7.195474, 7.710408], [2.921489, 7.195474, 10.794571], [0.21836, 1.962715, 12.27145], [0.21836, 1.962715, 15.225211], [0.21836, 1.962715, 18.17897], [2.754704, 2.111545, 12.27145], [2.754704, 2.111545, 15.225211], [2.754704, 2.111545, 18.17897], [2.754704, 2.111545, 0.0], [0.033759, 5.935364, 12.27145], [0.033759, 5.935364, 15.225211], [0.033759, 5.935364, 18.17897], [2.833933, 5.91884, 12.27145], [2.833933, 5.91884, 15.225211], [2.833933, 5.91884, 18.17897], [2.833933, 5.91884, 0.0], [0.085036, 9.783703, 12.27145], [0.085036, 9.783703, 15.225211], [0.085036, 9.783703, 18.17897], [2.744145, 9.946777, 12.27145], [2.744145, 9.946777, 15.225211], [2.744145, 9.946777, 18.17897], [2.744145, 9.946777, 0.0], [4.305986, 0.058262, 10.794571], [4.305986, 0.058262, 13.748331], [4.305986, 0.058262, 16.70209], [4.305986, 0.058262, 19.65585], [1.589529, 3.864084, 13.748331], [1.589529, 3.864084, 16.70209], [1.589529, 3.864084, 19.65585], [4.138182, 4.002829, 10.794571], [4.138182, 4.002829, 13.748331], [4.138182, 4.002829, 16.70209], [4.138182, 4.002829, 19.65585], [-1.268801, 7.844284, 13.748331], [-1.268801, 7.844284, 16.70209], [-1.268801, 7.844284, 19.65585], [1.271935, 7.977441, 10.794571], [1.271935, 7.977441, 13.748331], [1.271935, 7.977441, 16.70209], [1.271935, 7.977441, 19.65585], [1.518174, 0.041953, 13.748331], [1.518174, 0.041953, 16.70209], [1.518174, 0.041953, 19.65585], [2.953981, 4.054633, 12.27145], [2.953981, 4.054633, 15.225211], [2.953981, 4.054633, 18.17897], [-0.094406, 7.811038, 12.27145], [-0.094406, 7.811038, 15.225211], [-0.094406, 7.811038, 18.17897], [-0.094406, 7.811038, 0.0], [1.396392, 1.922382, 10.794571], [1.396392, 1.922382, 13.748331], [1.396392, 1.922382, 16.70209], [1.396392, 1.922382, 19.65585], [1.501408, 10.006443, 13.748331], [1.501408, 10.006443, 16.70209], [1.501408, 10.006443, 19.65585], [4.375224, 1.144055, 12.27145], [4.375224, 1.144055, 15.225211], [4.375224, 1.144055, 18.17897], [-1.46109, 10.853336, 12.27145], [-1.46109, 10.853336, 15.225211], [-1.46109, 10.853336, 18.17897], [-1.46109, 10.853336, 0.0], [-0.026263, 4.848927, 10.794571], [-0.026263, 4.848927, 13.748331], [-0.026263, 4.848927, 16.70209], [-0.026263, 4.848927, 19.65585], [2.89422, 7.009311, 13.748331], [2.89422, 7.009311, 16.70209], [2.89422, 7.009311, 19.65585]]}, "structure_after_relaxing_A": {"symbols": ["O", "O", "O", "O", "O", "O", "O", "O", "O", "O", "O", "O", "O", "O", "O", "O", "O", "O", "O", "O", "O", "O", "O", "O", "O", "O", "O", "O", "O", "O", "O", "O", "O", "O", "O", "O", "O", "O", "O", "O", "O", "O", "In", "In", "In", "In", "Ga", "Ga", "Ga", "Ga", "Ga", "Ga", "Al", "Al", "Al", "Al", "Ga", "Ga", "Ga", "Ga", "Ga", "Ga", "Ga", "Ga", "Ga", "Ga", "Ga", "Ga", "Ga", "Ga", "O", "O", "O", "O", "O", "O", "O", "O", "O", "O", "O", "O", "O", "O", "O", "O", "O", "O", "O", "O", "O", "O", "O", "O", "O", "O", "O", "O", "O", "O", "O", "O", "O", "O", "O", "O", "O", "O", "O", "O", "O", "O", "Al", "Al", "Al", "Al", "Al", "Al", "Al", "Al", "Al", "Al", "Al", "Ga", "Ga", "Ga", "Ga", "Ga", "Ga", "Ga", "Ga", "Ga", "Ga", "Ga", "Ga", "Ga", "Ga", "Ga", "Ga", "Ga"], "cell": [[5.809, 0.0, 0.0], [-2.925066, 11.899769, 0.0], [0.0, 0.0, 21.13273]], "positions": [[0.146498, 1.887963, -0.02385], [0.1023, 1.836474, 3.092574], [0.108369, 1.820526, 6.168326], [0.14266, 1.871083, 9.308924], [2.70339, 1.91231, 3.096288], [2.705071, 1.898684, 6.168326], [2.707215, 1.921007, 9.299643], [0.0583, 5.983845, 0.015833], [0.097389, 5.985513, 3.090863], [0.097661, 5.990014, 6.168326], [0.061982, 5.9239, 9.268281], [2.892766, 6.197997, 3.092785], [2.887297, 6.192791, 6.168326], [2.863283, 6.17407, 9.213883], [0.11438, 9.814097, 0.074039], [0.1497, 9.878013, 3.083394], [0.155158, 9.88106, 6.168326], [0.140632, 9.866137, 9.261415], [2.656195, 9.930351, 3.094816], [2.656668, 9.942785, 6.168326], [2.662636, 9.95644, 9.231058], [1.37016, 11.85624, 1.557654], [1.370911, 11.841044, 4.626245], [1.374524, 11.855014, 7.719825], [1.496934, 3.831578, 1.544745], [1.487696, 3.821811, 4.626245], [1.498923, 3.817753, 7.7253], [1.537273, 3.813175, 10.894566], [4.377969, 3.93505, 1.532205], [4.365185, 3.966412, 4.626245], [4.357719, 3.942441, 7.732884], [-1.221034, 7.958561, 1.505567], [-1.253187, 8.006634, 4.626245], [-1.249513, 7.993194, 7.716807], [-1.261547, 7.91103, 10.824531], [1.293182, 8.103603, 1.519286], [1.317648, 8.125497, 4.626245], [1.309494, 8.124597, 7.717152], [-1.459849, 11.799372, 1.576224], [-1.466552, 11.758752, 4.626245], [-1.464497, 11.780366, 7.701703], [-1.439337, 11.874987, 10.743174], [3.005192, 4.076534, -0.020292], [2.995391, 4.075037, 3.077676], [2.988538, 4.06399, 6.168326], [3.00275, 4.073694, 9.305929], [-0.069262, 7.909103, 3.074161], [-0.062183, 7.920304, 6.168326], [-0.083125, 7.875587, 9.274359], [1.282526, 1.815044, 1.55351], [1.283253, 1.776055, 4.626245], [1.281351, 1.800039, 7.720804], [1.483257, 10.009391, 1.578947], [1.506962, 10.015277, 4.626245], [1.503886, 10.016468, 7.708447], [1.489911, 10.006776, 10.737663], [4.334829, 1.015337, 0.05374], [4.298719, 0.96248, 3.098506], [4.30332, 0.946083, 6.168326], [4.330791, 0.986306, 9.246964], [-1.509664, 10.762766, 3.090086], [-1.503131, 10.758053, 6.168326], [-1.500238, 10.794455, 9.248981], [0.044069, 4.97562, 1.54981], [0.044103, 4.976214, 4.626245], [0.040922, 4.956765, 7.703602], [2.923314, 7.218747, 1.563389], [2.921489, 7.195474, 4.626245], [2.915748, 7.201979, 7.700814], [2.90104, 7.103199, 10.79246], [0.212884, 1.881755, 12.263708], [0.21836, 1.962715, 15.225211], [0.219606, 1.902976, 18.168575], [2.752766, 2.07341, 12.271584], [2.754704, 2.111545, 15.225211], [2.747732, 2.087512, 18.17559], [2.702888, 1.928663, -0.007275], [0.064607, 5.989629, 12.275197], [0.033759, 5.935364, 15.225211], [0.0616, 5.985326, 18.152772], [2.833426, 5.938402, 12.232163], [2.833933, 5.91884, 15.225211], [2.840766, 5.94747, 18.211507], [2.857667, 6.160101, 0.077507], [0.105572, 9.804428, 12.225888], [0.085036, 9.783703, 15.225211], [0.089933, 9.789524, 18.170539], [2.703002, 9.955775, 12.187541], [2.744145, 9.946777, 15.225211], [2.743413, 9.922188, 18.193326], [2.692838, 9.940235, 0.115859], [4.292679, -0.035481, 10.772372], [4.30366, 0.050179, 13.74955], [4.305986, 0.058262, 16.70209], [4.291665, 0.017296, 19.654633], [1.585161, 3.85988, 13.745456], [1.589529, 3.864084, 16.70209], [1.536551, 3.829042, 19.537667], [4.244259, 3.985485, 10.984161], [4.138228, 4.022099, 13.775931], [4.138182, 4.002829, 16.70209], [4.257759, 3.989294, 19.454709], [-1.27005, 7.858319, 13.747199], [-1.268801, 7.844284, 16.70209], [-1.235514, 7.907201, 19.662956], [1.302294, 8.074491, 10.808754], [1.280104, 7.990557, 13.74715], [1.271935, 7.977441, 16.70209], [1.273978, 8.01877, 19.666347], [1.512423, 0.010175, 13.728707], [1.518174, 0.041953, 16.70209], [1.481923, -0.028932, 19.685266], [2.950931, 4.038134, 12.325049], [2.953981, 4.054633, 15.225211], [2.95048, 4.052305, 18.129016], [-0.073105, 7.860386, 12.283308], [-0.094406, 7.811038, 15.225211], [-0.083131, 7.846835, 18.165179], [-0.060568, 7.880362, 0.01486], [1.356282, 1.841208, 10.77604], [1.388788, 1.889494, 13.736514], [1.396392, 1.922382, 16.70209], [1.359462, 1.849132, 19.650085], [1.512132, 10.015214, 13.725692], [1.501408, 10.006443, 16.70209], [1.511733, 10.008758, 19.692621], [4.360125, 1.088759, 12.235781], [4.375224, 1.144055, 15.225211], [4.3641, 1.128886, 18.189505], [-1.478067, 10.81976, 12.242274], [-1.46109, 10.853336, 15.225211], [-1.46561, 10.838139, 18.173838], [-1.484275, 10.792696, 0.046914], [0.013184, 4.891984, 10.811347], [-0.025443, 4.866559, 13.735777], [-0.026263, 4.848927, 16.70209], [0.017103, 4.915421, 19.628723], [2.897981, 7.006329, 13.737307], [2.89422, 7.009311, 16.70209], [2.919086, 7.109278, 19.649504]]}}, "run_times": ["r²SCAN relaxation of a strained layer in the DFT code (20 atoms): 48 s on 16 vCPUs (AMD EPYC).", "r²SCAN bands and permittivity of a strained layer in the DFT code (20 atoms): 122 s on 16 vCPUs (AMD EPYC).", "r²SCAN, HSE06, dielectric-dependent hybrid and spin–orbit levels of a strained layer in the DFT code (20 atoms): 103 s on 16 vCPUs (AMD EPYC).", "r²SCAN relaxation of a strained layer in the DFT code (20 atoms): 41 s on 16 vCPUs (AMD EPYC).", "r²SCAN bands and permittivity of a strained layer in the DFT code (20 atoms): 255 s on 16 vCPUs (AMD EPYC).", "r²SCAN, HSE06, dielectric-dependent hybrid and spin–orbit levels of a strained layer in the DFT code (20 atoms): 111 s on 16 vCPUs (Intel Xeon).", "r²SCAN relaxation of the superlattice (140 atoms): 129 s on 16 vCPUs (AMD EPYC)."]}